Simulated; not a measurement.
{"formula": "YInVCl6", "space_group": "P-31c", "property": "effective masses", "method": {"name": "r²SCAN+U+rVV10 without spin–orbit coupling or phonons, as the bare bands' conductivity masses, averaged over each edge's carriers at 300 K", "program": "The DFT code and BoltzTraP2 26.3.1"}, "notes": ["A carrier's mass is the harmonic mean over directions.", "The distance to the next band is the least at one k-point, among the states within 0.1 eV of the edge.", "Spin–orbit coupling on its heavy atoms can change the masses markedly.", "The moments are held in their order, which a real crystal may have lost at 300 K. Another order, even of nearly the same energy, can halve or double a heavy mass.", "These masses can depend strongly on the U, and with the same U two codes differed by a quarter in one of our tests. Real carriers in such a crystal may hop as small polarons, which are left out.", "Coordinates of k are in the reciprocal axes of the conventional cell.", "The remaining notes are on the crystal's structure and ground state.", "In our tests on five chlorides and bromides, the gap in r²SCAN with a U was up to 1.5 eV too narrow.", "r²SCAN+U+rVV10 can choose the wrong magnetic order, or give one to a crystal that really has none."], "caution": "Some of these results are doubtful; see the notes after them.", "structure": {"cell": {"a": 6.641, "c": 13.663}, "sites": [["Y", "2c", "1/3", "2/3", 0.25], ["In", "2b", 0, 0, 0], ["V", "2d", "2/3", "1/3", 0.25], ["Cl", "12i", 0.0157, 0.3756, 0.6424]], "relaxed_in": "r²SCAN+U+rVV10 (U = 1 eV on V)", "starting_structure": "a calculated one from the Alexandria database"}, "values": {"electron_mass_mₑ": 2.6, "electron_masses_by_direction_mₑ": {"in the ab plane": 2.9, "along c": 2.3}, "electron_density_of_states_mass_mₑ": 4.5, "effective_density_of_conduction_states_at_300_K_per_cm3": 2.4e+20, "conduction_bottom_at": "near k = (0.33, 0.33, 0.44)", "distance_to_the_next_conduction_band_of_its_spin_eV": 0.03, "hole_mass_mₑ": 15, "hole_masses_by_direction_mₑ": {"in the ab plane": 11, "along c": 38}, "hole_density_of_states_mass_mₑ": 12, "effective_density_of_valence_states_at_300_K_per_cm3": 1.1e+21, "valence_top_at": "near k = (0.32, 0.32, 0.03)", "distance_to_the_next_valence_band_of_its_spin_eV": 0.0}, "ground_state": {"method": "r²SCAN+U+rVV10", "program": "dft", "energy_above_hull_meV_per_atom": 40, "magnetic_order": "antiferromagnetic", "kind_of_order_is_decided_in_this_method": false}, "notes_on_the_results": {"notes": ["HSE06 puts the conduction bottom at M, so the electrons' masses may differ from these.", "The remaining notes are on the crystal's structure and ground state.", "The magnetic order is undecided, since the lowest states are too close to rank with confidence.", "The gap depends on the order: in r²SCAN+U+rVV10 and on the same k-points, another state, with a net moment of 3.0 μB per formula unit, has a gap that is 0.17 eV narrower."], "on_the_method": {"known_error": "We have no test on magnets or on bands as narrow as its holes', whose masses depend strongly on the functional and the U, and whose real carriers often hop as small polarons."}}, "run_times": {"this_property": ["r²SCAN+U+rVV10 single point with band energies, 6 runs (18 atoms, 108 k-points, spin-polarised): from 25 s (bands at 2 k-points) to 3.5 min (bands at 320 k-points) on 16 vCPUs, summing to 6.8 min.", "BoltzTraP2, band interpolation and Boltzmann transport (18 atoms, 20 bands, 257 irreducible k-points): 5 s on 4 vCPUs (AMD EPYC).", "Together these used 1.8 vCPU-hours."]}}